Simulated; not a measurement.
{"formula": "IrP3O9", "space_group": "P-1", "property": "electric field gradients and quadrupole couplings", "method": {"name": "r²SCAN", "program": "dft", "known_error": "These runs use's own PAW data, which differ from the ground state's."}, "notes": ["The gradients are for atoms at rest. Vzz is the tensor's principal value of largest size. A coupling is the size of eQVzz/h, for the isotope's tabulated quadrupole moment Q (Stone, IAEA, INDC(NDS)-0833, 2021). A site's number counts its element's sites in the structure's order.", "Spin–orbit coupling is left out, which can move the gradients at and beside Ir. In our tests it moved some heavy elements' by next to nothing, and Bi's in Bi₂Se₃ by over half.", "The remaining notes are on the crystal's structure and ground state.", "In our tests on compounds of Rh, Ir, Pd, Pt or Au with oxygen or a halogen, the gap in r²SCAN was typically 30 to 50% narrower than HSE06's, which may itself be too wide.", "With spin–orbit coupling a gap in r²SCAN is usually too narrow, so it needn't be nearer the real one than the gap without."], "caution": "Some of these results are doubtful; see the notes after them.", "values": {"sites": {"Ir1": {"Vzz_1e21_V_per_m2": 3.21, "asymmetry": 0.99, "isotope": "191Ir", "quadrupole_coupling_size_MHz": 63.4, "highest_NQR_line_MHz": 36.5}, "Ir2": {"Vzz_1e21_V_per_m2": 3.67, "asymmetry": 0.22, "Vzz_axis": "at 74° to its shortest bond (to O)", "isotope": "191Ir", "quadrupole_coupling_size_MHz": 72.4, "highest_NQR_line_MHz": 36.5}, "P1": {"Vzz_1e21_V_per_m2": -7.85, "asymmetry": 0.56}, "P2": {"Vzz_1e21_V_per_m2": -6.86, "asymmetry": 0.5}, "P3": {"Vzz_1e21_V_per_m2": -6.56, "asymmetry": 0.66}, "O1": {"Vzz_1e21_V_per_m2": 11.0, "asymmetry": 0.53, "isotope": "17O", "quadrupole_coupling_size_MHz": 6.81, "highest_NQR_line_MHz": 1.95}, "O2": {"Vzz_1e21_V_per_m2": 10.4, "asymmetry": 0.69, "isotope": "17O", "quadrupole_coupling_size_MHz": 6.46, "highest_NQR_line_MHz": 1.8}, "O3": {"Vzz_1e21_V_per_m2": 10.1, "asymmetry": 0.57, "isotope": "17O", "quadrupole_coupling_size_MHz": 6.24, "highest_NQR_line_MHz": 1.77}, "O4": {"Vzz_1e21_V_per_m2": 10.7, "asymmetry": 0.45, "isotope": "17O", "quadrupole_coupling_size_MHz": 6.65, "highest_NQR_line_MHz": 1.92}, "O5": {"Vzz_1e21_V_per_m2": 11.0, "asymmetry": 0.49, "isotope": "17O", "quadrupole_coupling_size_MHz": 6.78, "highest_NQR_line_MHz": 1.95}, "O6": {"Vzz_1e21_V_per_m2": 11.0, "asymmetry": 0.5, "isotope": "17O", "quadrupole_coupling_size_MHz": 6.82, "highest_NQR_line_MHz": 1.96}, "O7": {"Vzz_1e21_V_per_m2": 13.5, "asymmetry": 0.38, "isotope": "17O", "quadrupole_coupling_size_MHz": 8.33, "highest_NQR_line_MHz": 2.43}, "O8": {"Vzz_1e21_V_per_m2": 13.9, "asymmetry": 0.41, "isotope": "17O", "quadrupole_coupling_size_MHz": 8.6, "highest_NQR_line_MHz": 2.5}, "O9": {"Vzz_1e21_V_per_m2": 13.6, "asymmetry": 0.43, "isotope": "17O", "quadrupole_coupling_size_MHz": 8.42, "highest_NQR_line_MHz": 2.44}}}, "structure": {"cell": {"a": 5.012, "b": 7.054, "c": 10.379, "alpha": 98.48, "beta": 92.13, "gamma": 92.16}, "sites": [["Ir", "1a", 0, 0, 0], ["Ir", "1g", 0, 0.5, 0.5], ["P", "2i", 0.2365, 0.3076, 0.2303], ["P", "2i", 0.4767, 0.0479, 0.8202], ["P", "2i", 0.4995, 0.3349, 0.641], ["O", "2i", 0.0854, 0.2926, 0.3503], ["O", "2i", 0.0911, 0.2688, 0.1001], ["O", "2i", 0.1873, 0.0789, 0.8428], ["O", "2i", 0.204, 0.3533, 0.6251], ["O", "2i", 0.3298, 0.8779, 0.0687], ["O", "2i", 0.3385, 0.6612, 0.477], ["O", "2i", 0.3815, 0.5131, 0.2388], ["O", "2i", 0.4518, 0.8606, 0.3062], ["O", "2i", 0.4849, 0.1719, 0.2307]], "relaxed_in": "r²SCAN", "starting_structure": "a calculated one from the Materials Project"}, "ground_state": {"method": "r²SCAN", "program": "dft", "energy_above_hull_meV_per_atom": 0, "magnetic_order": "none"}, "notes_on_the_results": {"notes": ["By Löwdin's projections in the DFT code, Ir1's d orbitals hold 7.26 electrons, and dxy + dx²−y² − (dxz + dyz)/2 − dz² is −0.02, with z along the axis of Vzz; Ir2's d orbitals hold 7.24 electrons, and dxy + dx²−y² − (dxz + dyz)/2 − dz² is −0.01, with z along the axis of Vzz. These counts move charge from anions to cations, so they compare only between sites with like neighbours, and to about 0.03 electron. A positive imbalance makes Vzz more positive, but uneven p orbitals, which aren't counted, often outweigh it.", "The gradient at Ir1 and Ir2 is less sure than the known error says.", "Where the asymmetry is near 1, Vzz's sign and axis say little."]}, "run_times": {"this_property": ["r²SCAN single point with electric field gradients (26 atoms, 120 k-points): 67 s on 4 vCPUs (Intel Xeon).", "r²SCAN single point (26 atoms, 120 k-points): 32 s on 16 vCPUs (Intel Xeon).", "Together these used 13 vCPU-minutes."]}}